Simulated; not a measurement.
{"formula": "Cu7Si", "space_group": "Fm-3m", "property": "plasma frequency and Fermi velocity", "method": {"name": "r²SCAN", "program": "The DFT code and BoltzTraP2 26.3.1", "known_error": "In our tests on 28 metals, its plasma frequencies missed the measured ones by 13% in the median and were mostly too high, most of all in the magnets Fe and FeSn, at 1.7 and 2.6 times the measured."}, "notes": ["BoltzTraP2 interpolated the bands from 84 irreducible k-points. The sums over the Fermi surface are at 300 K, without spin–orbit coupling. The plasma frequency is Drude's, unscreened. All electrons are taken to have one mean free path λ, which isn't calculated. Correlations that make electrons heavier are left out."], "values": {"plasma_frequency_eV": 5.99, "rms_fermi_velocity_1e5_m_per_s": 8.4, "resistivity_times_mean_free_path_1e-16_ohm_m2": 12.1}, "structure": {"cell": {"a": 7.167}, "sites": [["Cu", "4a", 0, 0, 0], ["Cu", "24d", 0, 0.25, 0.25], ["Si", "4b", 0.5, 0.5, 0.5]], "relaxed_in": "r²SCAN", "starting_structure": "a calculated one from the Alexandria database"}, "ground_state": {"method": "r²SCAN", "program": "dft", "energy_above_hull_meV_per_atom": 12, "magnetic_order": "none"}, "run_times": {"this_property": ["r²SCAN single point with band energies, 2 runs (8 atoms, 8×8×8 k-mesh): 5 s (bands at 35 k-points) and 6 s (bands at 84 k-points) on 4 vCPUs (AMD EPYC).", "r²SCAN single point with band energies (8 atoms, 8×8×8 k-mesh, bands at 320 k-points): 11 s on 16 vCPUs (AMD EPYC).", "BoltzTraP2, band interpolation and Boltzmann transport, 2 runs (8 atoms, 4 bands): 8 s (35 irreducible k-points) and 8 s (84 irreducible k-points) on 4 vCPUs (Intel Xeon).", "Together these used 4.7 vCPU-minutes."]}}